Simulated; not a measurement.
{"title": "Co-reactant's ligand exchange, on α-cristobalite SiO₂(101) with 4.9 single silanols per nm²: first Ni(acac)₂ binds at O–H and loses acac as Hacac; and in this step H₂ replaces the grafted group's acac with H, releasing Hacac", "sort": "co-reactant's ligand exchange", "process": "Steps of this sort occur in a co-reactant's half-cycle of atomic layer deposition. These molecules and this surface are one of many combinations that were calculated for comparison, and need not be a working process.", "equation": "O–Ni(acac)* + H₂ → O–NiH* + Hacac", "notation": "A star marks what is bound to the surface. The atoms before a grafted atom count the surface's hydrogens that its ligands have taken, and it may be bonded to more. acac is acetylacetonato.", "surface": "α-cristobalite SiO₂(101) with 4.9 single silanols per nm², carrying the product of O–H* + Ni(acac)₂ → O–Ni(acac)* + Hacac. Its Ni atom is bonded to one O and one OH of the face's own", "molecules": ["Ni(acac)₂, bis(acetylacetonato)nickel", "H₂, hydrogen", "Hacac, acetylacetone (enol)"], "series": [{"series": "on α-cristobalite SiO₂(101) with 4.9 single silanols per nm²: first M(acac)₂ binds at O–H and loses acac as Hacac; and in this step H₂ replaces the grafted group's acac with H, releasing Hacac", "what_changes": "the central atom M", "here": "Ni"}, {"series": "on α-cristobalite SiO₂(101) with 4.9 single silanols per nm²: first NiL₂ binds at O–H and loses L as HL; and in this step H₂ replaces the grafted group's L with H, releasing HL", "what_changes": "the ligand L", "here": "acac"}, {"series": "on α-cristobalite SiO₂(101) with 4.9 single silanols per nm²: first Ni(acac)₂ binds at O–H and loses acac as Hacac; and in this step HY replaces the grafted group's acac with Y, releasing Hacac", "what_changes": "the molecule HY", "here": "H₂"}], "method": {"slab": "The slab was cut from the bulk crystal, with two sheets of tetrahedra. Its lowest layers are held at the bulk's places, and their cut bonds are capped with H. Its top was annealed with the learned potential PET-MAD-S 1.6, and r²SCAN+rVV10 then chose among several forms. The cell has r²SCAN+rVV10's own lattice constants. For this record DFT relaxed all but the 40 held atoms of the slab's 126 (NiSi₃₂C₅H₂₂O₆₆), in a periodic cell of 12.86 by 12.86 Å at 99° (1.63 nm²) that is 25 Å high.", "dft": "Plane-wave PAW DFT in our DFT code, with a cutoff of 540 eV (around which the plane waves fade out), the Γ point alone, Gaussian smearing of 0.01 eV and a dipole correction. Each gas is one molecule in a box, at the same cutoff. Structures were converged on r²SCAN+rVV10's own forces, to 0.03 eV/Å unless a doubt says otherwise, by our optimiser, in which a learned potential only chooses the next point. Each energy is then a single point with a search for lower electronic states, magnetic ones included. The values in HSE06-D3(BJ), rev-vdW-DF2, RPBE and ωB97M-V are such single points on r²SCAN+rVV10's structures, and not those methods' own minima or saddles. RPBE has no dispersion term, so can put a state that dispersion binds, as it does a large adsorbed molecule, far too high.", "search": "Paths were searched with the potential PET-MAD (PET-MAD-S 1.6, learned from r²SCAN without spin), with D3(BJ) added. From 2 choices of reacting atoms it relaxed 224 poses with the bonds half made, tried to climb from 32 of them to saddles, and drove the bonds from 20 other starts, and found 38 paths, repeats included. A second learned potential made 153 further searches for saddles and relaxed 200 poses of the adsorbed gas. The path that is given began as the second potential's proposal. 6 of the lowest paths were then tried in DFT. The record gives one that runs downhill from the gas if there is one, and otherwise the lowest, preferring those without side reactions. Each saddle has a negative curvature in DFT, and was followed down on both sides. A lower path, or another reaction altogether, may exist. Any barrier between the gas and the path's start wasn't searched for in DFT.", "zero_point_terms": "They are harmonic, from the vibrations of 20 atoms at and around the reacting bonds, with all the others held. Each is for r²SCAN+rVV10's own states, and needn't suit a method whose value is between others.", "warnings": "The optimiser's points go through the program's interface for dynamics, which can warn of a trajectory's energy whenever the search jumps to an unrelated structure. A real change of electronic state at a given structure shows against its single point, and is then listed as a doubt."}, "known_errors": ["This sort of step missed our check against measurements. Against 4 measured apparent activation energies, of silanes with silica's OH and of water with Al–CH₃, with zero-point terms added, r²SCAN+rVV10 was off by 0.27 eV on average (31% of their mean size), and too low in 2. On the same structures the error was 0.26 eV (30%) in HSE06-D3(BJ), 0.28 eV (33%) in rev-vdW-DF2, 0.48 eV (56%) in RPBE. Of 5 differences over 0.3 eV between those cases, r²SCAN+rVV10 had the right sign in 3, and was off by 0.45 eV (55%) on average. One reference was measured in supercritical CO₂, and one is our slope through two measured rates. No barrier of a metal precursor, or on a nitride, was checked. As a rough test of energies, one molecule's ligand exchanges in r²SCAN+rVV10 released this share of a whole cycle's measured heat, which includes the film's condensation: 72% for Al₂O₃.", "In 97 random steps of this kind, searched with one potential, a second search with twice the tries found a path more than 0.1 eV lower, or one with no barrier, in 16, where barriers averaged 0.9 eV. Three slower ones hadn't ended, and neither search can find a mechanism that wasn't among its routes.", "On our structures, mostly of non-metals, VASP's single points repeated 133 of r²SCAN+rVV10's barriers to 0.008 eV on average (1% of their mean size), and 159 reaction energies to 0.012 eV (1%). A finer k-mesh moved such values by under 0.01 eV on average (under 1%), and by 0.17 eV at most.", "Energies are electronic ones, extrapolated to no smearing, with no zero-point, thermal or entropy terms and no spin–orbit coupling. They hold for this slab and coverage, and the slab's size wasn't varied for this case."], "reacting_bonds": {"site_and_mechanism": "at the grafted Ni, with the molecule's hydrogen going straight to the acac", "bonds_to_form": ["H128–O119", "Ni112–H127"], "bonds_to_break": ["H127–H128"], "bonds_free_to_break_or_stay": ["Ni112–O115", "Ni112–O119"]}, "outcome": "One saddle was found on the path. The path's largest rise is from the adsorbed complex to the products apart.", "values": [{"quantity": "barrier", "definition": "The energy of the saddle less that of the adsorbed complex. The path itself starts 0.31 eV above the latter, and no barrier between those two was calculated.", "eV": {"r²SCAN+rVV10": 1.42, "HSE06-D3(BJ)": 1.44, "rev-vdW-DF2": 1.32, "RPBE": 1.36, "ωB97M-V": 1.56}, "agreement": "The slab's 4 methods with dispersion span 0.24 eV, or 17% of r²SCAN+rVV10's value.", "zero_point_term_to_add_eV": {"r²SCAN+rVV10": 0.03}}, {"quantity": "saddle's energy from the gas", "definition": "The energy of the saddle less that of the reactants apart. It's negative where the saddle lies below the gas's level.", "eV": {"r²SCAN+rVV10": 1.33, "HSE06-D3(BJ)": 1.36, "rev-vdW-DF2": 1.28, "RPBE": 1.47, "ωB97M-V": 1.46}, "agreement": "The slab's 4 methods with dispersion agree on the sign, and span 0.18 eV, or 14% of r²SCAN+rVV10's value. RPBE, without dispersion, has the same sign as r²SCAN+rVV10.", "zero_point_term_to_add_eV": {"r²SCAN+rVV10": 0.1}}, {"quantity": "reverse barrier", "definition": "The energy of the saddle less that of the path's end.", "eV": {"r²SCAN+rVV10": 0.26, "HSE06-D3(BJ)": 0.31, "rev-vdW-DF2": 0.23, "RPBE": 0.28, "ωB97M-V": 0.35}, "agreement": "The slab's 4 methods with dispersion span 0.12 eV, or 46% of r²SCAN+rVV10's value.", "zero_point_term_to_add_eV": {"r²SCAN+rVV10": -0.09}}, {"quantity": "largest rise", "definition": "Each method's own largest rise from one state to a later one, between the reactants and the products, among the states that it calculated. In r²SCAN+rVV10 it's from the adsorbed complex to the products apart.", "eV": {"r²SCAN+rVV10": 2.23, "HSE06-D3(BJ)": 2.06, "rev-vdW-DF2": 1.91, "RPBE": 1.47, "ωB97M-V": 2.15}, "agreement": "The slab's 4 methods with dispersion span 0.32 eV, or 14% of r²SCAN+rVV10's value.", "zero_point_term_to_add_eV": {"r²SCAN+rVV10": 0.05}}, {"quantity": "adsorption energy", "definition": "The energy of the adsorbed complex less that of the reactants apart. It's negative where the gas binds, before it reacts. Only places near the reacting sites were searched.", "eV": {"r²SCAN+rVV10": -0.09, "HSE06-D3(BJ)": -0.09, "rev-vdW-DF2": -0.04, "RPBE": 0.12, "ωB97M-V": -0.1}, "agreement": "The slab's 4 methods with dispersion agree on the sign, and span 0.06 eV. RPBE, without dispersion, has the opposite sign to r²SCAN+rVV10.", "zero_point_term_to_add_eV": {"r²SCAN+rVV10": 0.07}}, {"quantity": "reaction energy", "definition": "The energy of the products apart less that of the reactants apart. It's negative where the step releases energy. The surface after was relaxed from this path's end, and may not be in its lowest form.", "eV": {"r²SCAN+rVV10": 2.14, "HSE06-D3(BJ)": 1.98, "rev-vdW-DF2": 1.87, "RPBE": 1.23, "ωB97M-V": 2.05}, "agreement": "The slab's 4 methods with dispersion agree on the sign, and span 0.27 eV, or 13% of r²SCAN+rVV10's value. RPBE, without dispersion, has the same sign as r²SCAN+rVV10.", "zero_point_term_to_add_eV": {"r²SCAN+rVV10": 0.11}}, {"quantity": "reaction energy to the lowest product found", "definition": "The same equation's energy, to the lowest product of a separate search over sites and conformers, which a learned potential proposed and DFT relaxed. No path to that product was calculated. This case's series take this value. Its route or site, before it relaxed: at the grafted Ni, with the molecule's hydrogen going straight to the acac. In it Ni112 is bonded to H127, O98 and O104; H127 is bonded to Ni112.", "eV": {"r²SCAN+rVV10": 1.98, "HSE06-D3(BJ)": 1.85, "rev-vdW-DF2": 1.65, "RPBE": 1.1, "ωB97M-V": 1.94}, "agreement": "The slab's 4 methods with dispersion agree on the sign, and span 0.33 eV, or 17% of r²SCAN+rVV10's value. RPBE, without dispersion, has the same sign as r²SCAN+rVV10."}, {"quantity": "reaction energy before anything leaves", "definition": "The energy of the path's end less that of the reactants apart.", "eV": {"r²SCAN+rVV10": 1.07, "HSE06-D3(BJ)": 1.04, "rev-vdW-DF2": 1.05, "RPBE": 1.19, "ωB97M-V": 1.11}, "agreement": "The slab's 4 methods with dispersion agree on the sign, and span 0.07 eV, or 7% of r²SCAN+rVV10's value. RPBE, without dispersion, has the same sign as r²SCAN+rVV10.", "zero_point_term_to_add_eV": {"r²SCAN+rVV10": 0.19}}, {"quantity": "desorption energy of what leaves", "definition": "The energy of the products apart less that of the path's end. It includes the surface's relaxation afterwards, and no barrier to it was searched for.", "eV": {"r²SCAN+rVV10": 1.07, "HSE06-D3(BJ)": 0.93, "rev-vdW-DF2": 0.82, "RPBE": 0.04, "ωB97M-V": 0.94}, "agreement": "The slab's 4 methods with dispersion agree on the sign, and span 0.25 eV, or 23% of r²SCAN+rVV10's value. RPBE, without dispersion, has the same sign as r²SCAN+rVV10.", "zero_point_term_to_add_eV": {"r²SCAN+rVV10": -0.08}}], "rate_constants": {"about": "log₁₀ of rates in s⁻¹ over one saddle at one site, by harmonic transition-state theory. Each takes its method's energies, and r²SCAN+rVV10's quantum vibrations of the atoms that the zero-point terms cover, with those under 50 cm⁻¹ raised to that. The spread is that of the methods with dispersion. It isn't the whole error, since tunnelling, other paths, anharmonic motion and the other atoms' entropy are left out. None is given where a barrier is too low for the theory, or from a molecule that the method binds by under 3kT. They haven't been checked against measurements, and aren't rates of growth or etching.", "tables": [{"of": "From the gas over the saddle. It's for a free site and an ideal gas at 1 Torr, and holds while adsorbed molecules mostly desorb again. None is given where they would mostly fill the site. The products lie above this saddle, so the whole step can be far slower.", "rates": [{"celsius": 100, "log10_per_second": {"r²SCAN+rVV10": -14.9, "HSE06-D3(BJ)": -15.2, "rev-vdW-DF2": -14.2, "RPBE": -16.8, "ωB97M-V": -16.6}, "spread_in_decades": 2.4}, {"celsius": 200, "log10_per_second": {"r²SCAN+rVV10": -11.0, "HSE06-D3(BJ)": -11.3, "rev-vdW-DF2": -10.5, "RPBE": -12.5, "ωB97M-V": -12.4}, "spread_in_decades": 1.9}, {"celsius": 300, "log10_per_second": {"r²SCAN+rVV10": -8.5, "HSE06-D3(BJ)": -8.7, "rev-vdW-DF2": -8.0, "RPBE": -9.7, "ωB97M-V": -9.6}, "spread_in_decades": 1.6}, {"celsius": 400, "log10_per_second": {"r²SCAN+rVV10": -6.7, "HSE06-D3(BJ)": -6.9, "rev-vdW-DF2": -6.3, "RPBE": -7.8, "ωB97M-V": -7.7}, "spread_in_decades": 1.4}]}, {"of": "Backwards from the path's end over the saddle. The molecule can desorb instead, so this doesn't rank gases by how readily they react.", "rates": [{"celsius": 100, "log10_per_second": {"r²SCAN+rVV10": 10.3, "HSE06-D3(BJ)": 9.6, "rev-vdW-DF2": 10.6, "RPBE": null, "ωB97M-V": 9.0}, "spread_in_decades": 1.6}, {"celsius": 200, "log10_per_second": {"r²SCAN+rVV10": 10.8, "HSE06-D3(BJ)": 10.3, "rev-vdW-DF2": 11.1, "RPBE": null, "ωB97M-V": 9.8}, "spread_in_decades": 1.3}, {"celsius": 300, "log10_per_second": {"r²SCAN+rVV10": 11.2, "HSE06-D3(BJ)": 10.7, "rev-vdW-DF2": 11.4, "RPBE": null, "ωB97M-V": 10.4}, "spread_in_decades": 1.0}, {"celsius": 400, "log10_per_second": {"r²SCAN+rVV10": 11.4, "HSE06-D3(BJ)": 11.0, "rev-vdW-DF2": 11.6, "RPBE": null, "ωB97M-V": 10.7}, "spread_in_decades": 0.9}]}]}, "states": {"about": "All of these are r²SCAN+rVV10's, unless a key names another method. An atom's number is its place in the cell, and a bonded neighbour is any atom within about 1.3 times the sum of the covalent radii, which at a saddle can be a mere contact. Energies count from the surface before the step, with any arriving gas far away. An imaginary wavenumber is from DFT's curvature along a direction that the optimiser's model gave, so its size is a lower limit. Stiff vibrations are the harmonic ones above 1300 cm⁻¹, of the atoms around the reacting bonds alone. Atoms' moments are Hirshfeld's. A slab's gap and edges are those of the whole thin slab at its k-points, surface states and underside included, so they aren't the material's own. Where a molecule has no bound empty level, its LUMO is a state of its box. The dipole is the whole cell's, and is positive where its positive end is on top.", "in_order": [{"state": "the surface before the step", "is": "a minimum", "lengths_Å": {"Ni112–O115": 1.91, "Ni112–O119": 1.93}, "bonded_neighbours_Å": {"Ni112": "O98 1.83, O115 1.91, O119 1.93, O104 2.09", "O115": "C114 1.27, Ni112 1.91", "O119": "C117 1.29, Ni112 1.93"}, "bader_charges_e": {"Ni112": 1.33, "O115": -1.21, "O119": -1.22}, "moments_muB": {"cell": 2.0, "Ni112": 1.7}, "gap_eV": {"r²SCAN+rVV10": 2.45, "HSE06-D3(BJ)": 4.42}, "band_edges_from_the_vacuum_eV": {"r²SCAN+rVV10": {"highest_filled": -5.74, "lowest_empty": -3.29}, "HSE06-D3(BJ)": {"highest_filled": -6.51, "lowest_empty": -2.09}}, "dipole_e_Å": 0.48}, {"state": "the arriving gas", "is": "a molecule of H₂", "lengths_Å": {"H127–H128": 0.74}, "stiff_vibrations_per_cm": [4432], "bonded_neighbours_Å": {"H127": "H128 0.74", "H128": "H127 0.74"}, "bader_charges_e": {"H127": 0.0, "H128": 0.0}, "homo_lumo_gap_eV": {"r²SCAN+rVV10": 10.91, "HSE06-D3(BJ)": 11.49}}, {"state": "the adsorbed complex", "is": "a minimum off the path, the lowest that was found with the gas whole, which may lie at another site", "energy_eV": -0.09, "lengths_Å": {"H127–H128": 0.75, "H128–Ni112": 2.68, "H127–Ni112": 2.84}, "bonded_neighbours_Å": {"Ni112": "O98 1.84, O115 1.91, O119 1.93, O104 2.09", "H127": "H128 0.75", "H128": "H127 0.75"}, "bader_charges_e": {"Ni112": 1.33, "H127": 0.01, "H128": -0.01, "sum over the atoms from the gas": 0.0}, "moments_muB": {"cell": 2.0, "Ni112": 1.7}, "gap_eV": {"r²SCAN+rVV10": 2.43, "HSE06-D3(BJ)": 4.41}, "dipole_e_Å": 0.49}, {"state": "the path's start", "is": "a minimum", "energy_eV": 0.22, "lengths_Å": {"H128–O119": 2.53, "Ni112–H127": 1.9, "H127–H128": 0.76, "Ni112–O115": 1.93, "Ni112–O119": 1.94}}, {"state": "the saddle", "is": "a saddle", "energy_eV": 1.33, "lengths_Å": {"H128–O119": 1.13, "Ni112–H127": 1.59, "H127–H128": 1.16, "Ni112–O115": 1.93, "Ni112–O119": 2.6}, "angles_deg": {"H127–H128–O119": 171, "Ni112–O119–H128": 39, "H128–H127–Ni112": 84, "O115–Ni112–H127": 100, "O119–Ni112–H127": 60}, "imaginary_wavenumber_per_cm": 150, "bonded_neighbours_Å": {"Ni112": "H127 1.59, O98 1.89, O115 1.93, O104 2.19", "O115": "C114 1.26, Ni112 1.93", "O119": "H128 1.13, C117 1.31", "H127": "Ni112 1.59", "H128": "O119 1.13"}, "bader_charges_e": {"Ni112": 1.17, "O115": -1.21, "O119": -1.19, "H127": -0.37, "H128": 0.48}, "moments_muB": {"cell": 2.0, "Ni112": 1.64}, "gap_eV": {"r²SCAN+rVV10": 2.41, "HSE06-D3(BJ)": 4.31}, "dipole_e_Å": 0.36}, {"state": "the path's end", "is": "a minimum", "energy_eV": 1.07, "lengths_Å": {"H128–O119": 1.04, "Ni112–H127": 1.55, "H127–H128": 1.34, "Ni112–O115": 1.95, "Ni112–O119": 3.04}, "bonded_neighbours_Å": {"Ni112": "H127 1.55, O98 1.89, O115 1.95, O104 2.11", "O115": "C114 1.25, Ni112 1.95", "O119": "H128 1.04, C117 1.32", "H127": "Ni112 1.55", "H128": "O119 1.04"}, "bader_charges_e": {"Ni112": 1.14, "O115": -1.21, "O119": -1.21, "H127": -0.41, "H128": 0.57}, "moments_muB": {"cell": 2.0, "Ni112": 1.71}, "gap_eV": {"r²SCAN+rVV10": 2.33, "HSE06-D3(BJ)": 4.2}, "dipole_e_Å": 0.35}, {"state": "the surface after the step", "is": "a minimum", "lengths_Å": {"Ni112–H127": 1.51}, "stiff_vibrations_per_cm": [1907, 3838], "bonded_neighbours_Å": {"Ni112": "H127 1.51, O98 1.86, O104 2.06", "H127": "Ni112 1.51"}, "bader_charges_e": {"Ni112": 1.0, "H127": -0.32}, "moments_muB": {"cell": 2.0, "Ni112": 1.74}, "gap_eV": {"r²SCAN+rVV10": 2.19, "HSE06-D3(BJ)": 4.1}, "band_edges_from_the_vacuum_eV": {"r²SCAN+rVV10": {"highest_filled": -6.46, "lowest_empty": -4.26}, "HSE06-D3(BJ)": {"highest_filled": -7.21, "lowest_empty": -3.11}}, "dipole_e_Å": -0.13}, {"state": "the leaving gas", "is": "a molecule of C₅H₈O₂", "lengths_Å": {"H128–O119": 1.03}, "bonded_neighbours_Å": {"O115": "C114 1.25", "O119": "H128 1.03, C117 1.31", "H128": "O119 1.03"}, "bader_charges_e": {"O115": -1.2, "O119": -1.2, "H128": 0.64}, "homo_lumo_gap_eV": {"r²SCAN+rVV10": 4.08, "HSE06-D3(BJ)": 4.96}}]}, "structures": {"about": "Positions in Å of the reacting groups and the atoms that hold them, with the vacuum along +z. The slab is periodic in its plane, so two bonded atoms may be printed a cell apart. The minima and saddles are r²SCAN+rVV10's.", "the path's start": "O98 1.57 11.51 13.75; O104 4.61 11.73 14.21; Ni112 2.84 10.72 14.99; C113 0.77 7.39 16.52; C114 1.88 8.38 16.31; O115 1.60 9.36 15.56; C116 3.13 8.15 16.92; C117 4.26 8.94 16.75; C118 5.55 8.56 17.40; O119 4.30 10.02 16.06; H120 0.95 6.75 17.38; H121 -0.18 7.91 16.61; H122 0.70 6.75 15.63; H123 3.23 7.26 17.53; H124 5.88 9.36 18.06; H125 5.47 7.63 17.96; H126 6.32 8.45 16.63; H127 2.08 12.09 16.05; H128 2.74 11.99 16.41", "the saddle": "O98 1.53 11.40 13.81; O104 4.70 11.69 14.19; Ni112 2.89 10.69 14.92; C113 2.13 6.63 15.88; C114 2.82 7.95 16.00; O115 2.37 8.87 15.28; C116 3.98 8.00 16.84; C117 4.96 8.96 16.94; C118 6.29 8.63 17.51; O119 4.88 10.20 16.53; H120 2.27 6.01 16.77; H121 1.08 6.77 15.67; H122 2.56 6.09 15.03; H123 4.22 7.05 17.31; H124 6.53 9.32 18.32; H125 6.34 7.60 17.88; H126 7.05 8.76 16.74; H127 2.87 11.27 16.41; H128 3.86 10.67 16.53", "the path's end": "O98 1.45 11.52 13.77; O104 4.66 11.67 14.19; Ni112 2.79 11.31 15.09; C113 2.70 7.11 15.93; C114 3.36 8.45 16.06; O115 2.85 9.39 15.40; C116 4.54 8.49 16.86; C117 5.47 9.49 17.02; C118 6.82 9.21 17.57; O119 5.32 10.76 16.68; H120 2.58 6.64 16.91; H121 1.74 7.21 15.43; H122 3.34 6.46 15.33; H123 4.84 7.53 17.26; H124 7.03 9.88 18.40; H125 6.92 8.17 17.90; H126 7.57 9.41 16.80; H127 3.21 11.79 16.50; H128 4.34 11.07 16.56"}, "run_times": ["search for the lowest product with the learned potential PET-MAD and D3(BJ), 2 runs (128 to 141 atoms): 565 to 1,050 s each on 16 vCPUs (AMD EPYC).", "first guesses at the step's saddles with the learned potential PET-MAD and D3(BJ), 2 runs (128 to 141 atoms): 334 to 883 s each on 16 vCPUs (Intel Xeon).", "relaxations with a learned potential, and not DFT, 3 runs (113 to 128 atoms): 14 to 35 s each on one shared H100.", "checks of the proposed structures with the learned potential PET-MAD and D3(BJ), 3 runs (128 to 141 atoms): 124 to 519 s each on 8 vCPUs (AMD EPYC, Intel Xeon).", "r²SCAN+rVV10 relaxation in our DFT code, with the learned potential PET-MAD choosing the steps, 25 runs (112 to 128 atoms): 32 to 1,272 s each on 16 vCPUs (AMD EPYC, Intel Xeon).", "r²SCAN+rVV10 single point in our DFT code, with a search for lower electronic states, 25 runs (112 to 128 atoms): 43 to 1,047 s each on 16 vCPUs (AMD EPYC, AMD EPYC 9755, Intel Xeon).", "r²SCAN+rVV10 relaxation of a molecule in our DFT code, with the learned potential PET-MAD choosing the steps (29 atoms): 91 s on 16 vCPUs (Intel Xeon).", "r²SCAN+rVV10 single point of a molecule in our DFT code, with a search for lower electronic states (29 atoms): 116 s on 16 vCPUs (AMD EPYC).", "search for the step's paths with the learned potential PET-MAD and D3(BJ) (128 atoms): 4,325 s on 16 vCPUs (Intel Xeon).", "searches for saddles and their ends with a learned potential, and not DFT, 3 runs (128 atoms): 19 to 107 s each on one shared H100.", "turning groups about their bonds, with no energies: 3 s on 4 vCPUs (Intel Xeon).", "r²SCAN+rVV10 relaxation of a molecule in our DFT code, with the learned potential PET-MAD choosing the steps, 3 runs (2 to 15 atoms): 12 to 91 s each on 8 vCPUs (AMD EPYC, Intel Xeon).", "r²SCAN+rVV10 single point of a molecule in our DFT code, with a search for lower electronic states, 3 runs (2 to 15 atoms): 14 to 83 s each on 8 vCPUs (AMD EPYC, Intel Xeon).", "r²SCAN+rVV10 search for saddles and their ends in our DFT code, with the learned potential PET-MAD choosing the steps (128 atoms): 11,777 s on 16 vCPUs (Intel Xeon).", "rev-vdW-DF2 single point in our DFT code, with a search for lower electronic states, 2 runs (113 to 126 atoms): 135 to 167 s each on 16 vCPUs (Intel Xeon).", "RPBE single point in our DFT code, with a search for lower electronic states, 2 runs (113 to 126 atoms): 76 to 90 s each on 16 vCPUs (AMD EPYC 9755, Intel Xeon).", "HSE06-D3(BJ) single point in our DFT code, with a search for lower electronic states, 2 runs (113 to 126 atoms): 26 to 27 s each on one H100.", "ωB97M-V single point in our DFT code, with a search for lower electronic states, 2 runs (113 to 126 atoms): 57 to 61 s each on one H100.", "rev-vdW-DF2 single point of a molecule in our DFT code, with a search for lower electronic states, 2 runs (2 to 15 atoms): 13 to 45 s each on 8 vCPUs (AMD EPYC, Intel Xeon).", "RPBE single point of a molecule in our DFT code, with a search for lower electronic states, 2 runs (2 to 15 atoms): 9 to 27 s each on 8 vCPUs (AMD EPYC, Intel Xeon).", "HSE06-D3(BJ) single point of a molecule in our DFT code, with a search for lower electronic states, 2 runs (2 to 15 atoms): 14 to 107 s each on 8 vCPUs (AMD EPYC, Intel Xeon).", "ωB97M-V single point of a molecule in our DFT code, with a search for lower electronic states, 2 runs (2 to 15 atoms): 34 to 189 s each on 8 vCPUs (AMD EPYC, Intel Xeon).", "rev-vdW-DF2 single points on 4 structures in our DFT code, with a search for lower electronic states (128 atoms): 479 s on 16 vCPUs (AMD EPYC).", "RPBE single points on 4 structures in our DFT code, with a search for lower electronic states (128 atoms): 775 s on 16 vCPUs (Intel Xeon).", "HSE06-D3(BJ) single points on 4 structures in our DFT code, with a search for lower electronic states (128 atoms): 84 s on one H100.", "ωB97M-V single points on 4 structures in our DFT code, with a search for lower electronic states (128 atoms): 224 s on one H100.", "r²SCAN+rVV10 force constants by finite differences in our DFT code, 5 runs (113 to 128 atoms): 723 to 5,644 s each on 16 vCPUs (AMD EPYC, Intel Xeon).", "r²SCAN+rVV10 force constants by finite differences in our DFT code, 2 runs (2 to 15 atoms): 28 to 442 s each on 8 vCPUs (AMD EPYC, Intel Xeon)."]}